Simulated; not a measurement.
{"formula": "NaCoRuCl6", "space_group": "C2", "property": "effective masses", "method": {"name": "r²SCAN+U without spin–orbit coupling or phonons, as the bare bands' conductivity masses, averaged over each edge's carriers at 300 K", "program": "The DFT code and BoltzTraP2 26.3.1"}, "notes": ["A carrier's mass is the harmonic mean over directions.", "The distance to the next band is the least at one k-point, among the states within 0.1 eV of the edge.", "The moments are held in their order, which a real crystal may have lost at 300 K. Another order, even of nearly the same energy, can halve or double a heavy mass.", "Values are capped at 50 mₑ. A heavier mass is only rough, and the interpolation's noise can make it far too light.", "These masses can depend strongly on the U, and with the same U two codes differed by a quarter in one of our tests. Real carriers in such a crystal may hop as small polarons, which are left out.", "The remaining notes are on the crystal's structure and ground state.", "The crystal's structure is within 0.1 Å of space group P312.", "r²SCAN+U can choose the wrong magnetic order, or give one to a crystal that really has none.", "With a U, an order of the d orbitals can distort a crystal far more than it really does."], "caution": "Some of these results are doubtful; see the notes after them.", "structure": {"cell": {"a": 6.244, "b": 10.713, "c": 6.134, "beta": 90.52}, "sites": [["Na", "2a", 0, 0, 0], ["Co", "2b", 0, 0.6714, 0.5], ["Ru", "2b", 0, 0.334, 0.5], ["Cl", "4c", 0.1365, 0.4986, 0.7231], ["Cl", "4c", 0.1713, 0.1863, 0.7215], ["Cl", "4c", 0.1858, 0.8249, 0.7211]], "relaxed_in": "r²SCAN+U (U = 2.3 eV on Co)", "starting_structure": "a calculated one from the Alexandria database"}, "values": {"electron_mass_mₑ": 47, "electron_masses_by_direction_mₑ": {"at 5° from [101]": 37, "along b": 42, "at 6° from [10−1]": "over 50"}, "electron_density_of_states_mass_mₑ": 17, "effective_density_of_conduction_states_at_300_K_per_cm3": 1.8e+21, "distance_to_the_next_conduction_band_of_its_spin_eV": 1.25, "hole_mass_mₑ": 5.5, "hole_masses_by_direction_mₑ": {"at 6° from a": 3.0, "at 6° from the normal to the ab plane": 4.9, "along b": "over 50"}, "hole_density_of_states_mass_mₑ": 6.7, "effective_density_of_valence_states_at_300_K_per_cm3": 4.4e+20, "distance_to_the_next_valence_band_of_its_spin_eV": 0.08}, "ground_state": {"method": "r²SCAN+U", "program": "dft", "energy_above_hull_meV_per_atom": 14, "magnetic_order": "antiferromagnetic"}, "notes_on_the_results": {"notes": ["Electrons: 37.4 mₑ at 5° from [101], 42.4 along b and 71 at 6° from [10−1], with a harmonic mean of 46.7. Their density-of-states mass, with all bands and valleys, is 17.5 mₑ. At the edge's own wavevector, the next band of its spin lies 1.34 eV higher. Among the states within 0.1 eV of the edge, that vertical distance falls to about 1.25 eV.", "Holes: 2.97 mₑ at 6° from a, 4.92 at 6° from the normal to the ab plane and 140 along b, with a harmonic mean of 5.48. Their density-of-states mass, with all bands and valleys, is 6.71 mₑ. At the edge's own wavevector, the next band of its spin lies 0.31 eV lower. Among the states within 0.1 eV of the edge, that vertical distance falls to about 0.08 eV.", "The gap of these bands, 0.60 eV, is well under HSE06's, 2.05, but HSE06 can overstate the gaps of such compounds, so either may be the nearer.", "The real crystal may be a metal, without these band edges.", "The magnetic cell is twice as large as the crystal's primitive cell. That folds the bands, so the next band can be the same one, brought from another wavevector.", "The remaining notes are on the crystal's structure and ground state.", "The crystal's relaxation began in space group P312 with 9 atoms in the primitive cell, and didn't keep that symmetry.", "The crystal has moments on Ru, which has no U, and in our tests on such compounds the gap in r²SCAN+U was typically a third of HSE06's.", "The ground state leaves out spin–orbit coupling, which is strong on Ru, and can change or remove the moments, and with them the order and any gap."], "on_the_method": {"known_error": "We have no test on magnets or on bands as narrow as its electrons' and holes', whose masses depend strongly on the functional and the U, and whose real carriers often hop as small polarons."}}, "run_times": {"this_property": ["r²SCAN+U single point with band energies, 5 runs (18 atoms, 90 k-points, spin-polarised): from 38 s (bands at 50 k-points) to 3.0 min (bands at 286 k-points) on 16 vCPUs (Intel Xeon), summing to 11 min.", "BoltzTraP2, band interpolation and Boltzmann transport (18 atoms, 10 bands, 522 irreducible k-points): 5 s on 4 vCPUs (Intel Xeon).", "Together these used 2.9 vCPU-hours."]}}